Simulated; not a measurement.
{"formula": "FeCr2O4", "space_group": "I4_1/amd", "property": "the thermal expansion, the Grüneisen parameter, and the volume and bulk modulus when warm", "method": {"name": "quasi-harmonic phonons, starting from the crystal as relaxed in r²SCAN+U (U = 2.5 eV on Fe and 1 eV on Cr)", "program": "The DFT code; the learned potential PET-OMat", "settings": {"functional": "PBEsol", "axes": false}, "run_in": "PBEsol", "by_quantity": ["bulk modulus: PBEsol, Reuss's bound at 300 K, on the crystal relaxed again in that", "Grüneisen parameter: PBEsol, quasi-harmonic to first order, at 300 K, on the crystal relaxed again in that", "heat capacity: PBEsol, quasi-harmonic to first order, at constant pressure, with the electrons' part, if any, at 300 K, on the crystal relaxed again in that", "linear thermal expansion: PBEsol, quasi-harmonic to first order, at 300 K, on the crystal relaxed again in that; a mean over directions", "mean linear thermal expansion: PBEsol, quasi-harmonic to first order, on the crystal relaxed again in that; a mean over directions"], "in_general": "Phonons at a few wavevectors are calculated with the crystal pulled and pushed, after relaxing it in the chosen functional. Grüneisen's relation gives the expansion, at the volume of 0 K. Further anharmonicity and magnetic disorder are left out. For 50 simple crystals at 300 K, PBEsol and r²SCAN were typically 5–10% off measurement, and one time in ten a quarter off (Adachi, 2009; Corruccini and Gniewek, 1961; others). The DFT code gives the forces and stresses. Our own scripts take the compliance and the phonons by finite differences, and sum over the modes. Learned potentials, on structures that they relaxed, usually guide the choice of wavevectors and swelling.", "caveats": ["Learned potentials only chose its wavevectors and screened its stability.", "This first-order formula was chosen here over the full quasi-harmonic one because it matched measured expansions better, and this crystal may have been among those compared."]}, "structure": {"origin_choice": 2, "cell": {"a": 5.895, "c": 8.522}, "sites": [["Fe", "4a", 0, 0.75, 0.125], ["Cr", "8d", 0, 0, 0.5], ["O", "16h", 0, 0.0228, 0.2658]], "relaxed_in": "r²SCAN+U (U = 2.5 eV on Fe and 1 eV on Cr)", "starting_structure": "a measured one from the Crystallography Open Database"}, "values": {"mean_linear_thermal_expansion_at_300_K_by_PBEsol_in_10⁻⁶/K": 5.0, "mean_linear_thermal_expansion_from_300_to_1000_K_by_PBEsol_in_10⁻⁶/K": 6.5, "mean_Grüneisen_parameter_at_300_K_by_PBEsol": 0.89, "thermal_pressure_coefficient_at_300_K_by_PBEsol_in_MPa/K": 2.82, "Reuss_bulk_modulus_at_300_K_by_PBEsol_in_GPa": "187.9 (and 193.6 at 0 K without vibrations)", "heat_capacity_at_constant_pressure_at_300_K_by_PBEsol_in_J/(K·mol_of_atoms)": 19.6, "volume_at_300_K_with_vibrations_by_PBEsol_in_Å³_per_atom": "10.19 (and 10.10 without them)", "mean_linear_thermal_expansion_at_300_K_in_the_full_quasi-harmonic_approximation_by_PBEsol_in_10⁻⁶/K": 5.1, "share_of_the_positive_part_of_the_expansion_at_300_K_that_modes_with_a_negative_Grüneisen_parameter_cancel_by_PBEsol_in_%": 13}, "notes_on_the_results": {"notes": ["Thermal expansion, quasi-harmonic to first order, in the DFT code with PBEsol, after relaxing the crystal again in that method, to 10.10 Å³ per atom and space group Fd-3m. There it has lost its gap, so these are the phonons of another electronic state. Its largest moment there is 3.01 μB, where r²SCAN+U gave 3.32. The phonons are frozen waves at 3 special wavevectors, in supercells of up to 28 atoms, with the crystal pulled and pushed by up to 0.8%. As a check, a set that samples the zone more coarsely (one special wavevector, in a supercell of 28 atoms) gives a mean coefficient of 4.9 × 10⁻⁶/K and a mean Grüneisen parameter of 0.88. Both sets were chosen by the learned potential PET-OMat, which gives 8.1 × 10⁻⁶/K for the mean coefficient, on a structure that the potential relaxed and DFT didn't.", "Structure in PBEsol: {\"group\": \"Fd-3m\", \"origin\": 2, \"cell\": {\"a\": 8.269}, \"sites\": [[\"Fe\", \"8a\", 0.125, 0.125, 0.125], [\"Cr\", \"16d\", 0.5, 0.5, 0.5], [\"O\", \"32e\", 0.2609, 0.2609, 0.2609]]} Neighbours: Fe has 4 O at 1.95 Å [FeO₄ tetrahedron]. Cr has 6 O at 1.98 Å [CrO₆ octahedron, angles 85 to 95°]. O has 1 Fe at 1.95 Å and 3 Cr at 1.98 Å. The shortest Cr–Cr distance is 2.92 Å, Fe–Cr 3.43 Å and Fe–Fe 3.58 Å.", "At 300 K the mean linear coefficient is 5.0 × 10⁻⁶/K. The mean coefficient is 0.5 at 100 K, 3.3 at 200 K, 5.8 at 400 K, 6.3 at 500 K, 6.8 at 700 K, 7.1 at 1000 K and 7.2 at 1300 K, and averages 6.5 from 300 to 1000 K. The modes and the stiffness are kept as at 0 K, so a real crystal's coefficient usually rises further when hot.", "At 300 K the coefficient is the mean Grüneisen parameter, 0.89, times the heat capacity, 3.18 J/(K cm³), over three times the bulk modulus, 189.1 GPa by Reuss's bound, all at the volume that zero-point motion gives at 0 K. The first two multiply to the thermal pressure coefficient, by which the pressure rises at fixed volume: 2.82 MPa/K. The full quasi-harmonic approximation, which lets the crystal soften as it swells and here, as a simplification, takes each frequency as a straight line in the strain, gives 5.1 × 10⁻⁶/K, which is no surer.", "The lowest third of the modes, at 192 cm⁻¹ on average and with 45% of their kinetic energy on Cr, have a Grüneisen parameter of 0.17, and add 0.4 × 10⁻⁶/K to the mean coefficient. For the middle third (390 cm⁻¹, 67% on O) those are 1.26 and 2.3, and for the highest (512 cm⁻¹, 86% on O) 1.55 and 2.3. In the coarser set of wavevectors the parameters differ from these by up to 0.05, and the frequencies by up to 2%. Modes with a negative Grüneisen parameter cancel 13% of what the rest adds. In the coarser set that share is 15%.", "Zero-point motion changes the static crystal's volume by +0.70%, and warming to 300 K by a further +0.18%, which makes 10.19 Å³ per atom. That takes the bulk modulus from the static crystal's 193.6 GPa to 187.9. The heat capacity at 300 K is 19.5 J/(K·mol of atoms) at constant volume, and 19.6 at constant pressure. Of each, 0.4 is the electrons'.", "The calculated modes' frequencies follow, in cm⁻¹ at the volume of 0 K, with each one's Grüneisen parameter under an even pressure in brackets. At L, which stands for 50.0% of the zone: 2 × 95 (−1.27), 136 (0.20), 136 (0.19), 161 (−1.32), 168 (0.71), 194 (0.91), 194 (0.92), 201 (1.05), 243 (1.43), 2 × 250 (0.20), 2 × 257 (0.73), 286 (0.57), 341 (0.89), 341 (0.90), 391 (1.76), 2 × 400 (1.48), 407 (1.19), 416 (0.81), 2 × 419 (1.43), 420 (1.29), 421 (1.29), 2 × 423 (1.39), 440 (1.36), 440 (1.35), 2 × 471 (1.09), 482 (1.24), 495 (1.11), 526 (1.93), 526 (1.92), 2 × 531 (1.89), 536 (1.85), 550 (1.70), 574 (1.60), 581 (1.67). At X, which stands for 25.0% of the zone: 2 × 126 (−2.08), 2 × 126 (−0.47), 2 × 181 (1.22), 2 × 182 (1.06), 2 × 238 (0.11), 2 × 251 (0.81), 2 × 267 (0.34), 2 × 271 (1.47), 2 × 367 (0.59), 2 × 398 (1.62), 2 × 409 (1.43), 2 × 420 (1.32), 2 × 421 (1.42), 2 × 423 (1.18), 2 × 439 (1.53), 2 × 484 (0.92), 2 × 499 (1.08), 2 × 518 (2.14), 2 × 529 (1.89), 2 × 550 (1.77), 2 × 569 (1.68). At X, which stands for 25.0% of the zone: 2 × 125 (−2.10), 2 × 126 (−0.44), 2 × 181 (1.22), 2 × 182 (1.06), 2 × 238 (0.11), 2 × 251 (0.81), 2 × 267 (0.34), 2 × 271 (1.47), 2 × 367 (0.59), 2 × 398 (1.62), 2 × 410 (1.44), 2 × 419 (1.32), 2 × 421 (1.42), 2 × 423 (1.18), 2 × 439 (1.53), 2 × 484 (0.92), 2 × 499 (1.08), 2 × 518 (2.14), 2 × 528 (1.89), 2 × 550 (1.77), 2 × 569 (1.68).", "In DFT the crystal is stable at the wavevectors that were calculated, near the volume that zero-point motion gives it, and hasn't been tested elsewhere. The electrons are smeared by 0.25 eV, which can hide an instability that comes from states near the Fermi level. The crystal is stable throughout the zone in the learned potential PET-OMat, on a structure that the potential relaxed and DFT didn't. Left out are defects, melting and other changes of phase, and any anharmonicity beyond the modes' shift with strain. The spins keep their order at 0 K, so what its loss does to the volume, which makes Invar and other magnets shrink, is left out too."]}, "run_times": {"this_calculation": ["PBEsol single point, 13 runs (14 atoms, spin-polarised): from 7 s (75 k-points) to 6.8 min (7×7×7 k-mesh) on 4 vCPUs (Intel Xeon), summing to 30 min.", "PBEsol single point, 48 runs (28 atoms, spin-polarised): from 65 s (96 k-points) to 3.7 min (108 k-points) on 16 vCPUs, summing to 95 min.", "PBEsol relaxation, 2 runs (14 atoms, spin-polarised): 50 s (245 k-points, 8 steps) and 1.7 min (600 k-points, 2 steps) on 16 vCPUs.", "The learned potential PET-OMat, relaxation, and quasi-harmonic phonons in supercells (14-atom unit cell): 62 s on 4 vCPUs (Intel Xeon).", "Together these used 28 vCPU-hours."]}}